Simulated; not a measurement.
{"formula": "CsK2ScF6", "space_group": "P2_1/c", "property": "spin–orbit splittings at the band edges", "method": {"name": "r²SCAN with spin–orbit coupling", "program": "dft", "known_error": "In our tests on 11 semiconductors with no atom heavier than tellurium, r²SCAN's split-off energies were typically 5% under the measured ones (in Carrier and Wei, arXiv:cond-mat/0403409), while its gaps are usually too narrow, and its spin splittings have had only one test against measurement (Sakano et al., arXiv:1205.3005)."}, "notes": ["The bands, and so the gap, were made self-consistent with spin–orbit coupling, with no atom moved.", "The crystal has an inversion, which with time reversal keeps every level twofold, so no band's spins are split.", "Coordinates of k are in the reciprocal axes of the conventional cell.", "The remaining notes are on the crystal's structure and ground state.", "The gap of a halide in r²SCAN is typically 25 to 35% too narrow, by our tests."], "values": {"r²SCAN_gap_without_the_coupling_eV": 7.13, "r²SCAN_gap_with_the_coupling_eV": 7.12, "valence_top_at": "zone-boundary point k = (0.5, 0, 0)", "conduction_bottom_at": "Γ", "valence_spin_splitting_meV": 0, "valence_spin_splitting_coefficient_α_eV_Å": 0, "conduction_spin_splitting_meV": 0, "conduction_spin_splitting_coefficient_α_eV_Å": 0}, "structure": {"cell": {"a": 6.273, "b": 6.842, "c": 10.791, "beta": 124.12}, "sites": [["Cs", "2a", 0, 0, 0], ["K", "4e", 0.218, 0.0284, 0.7257], ["Sc", "2d", 0.5, 0, 0.5], ["F", "4e", 0.2057, 0.1463, 0.4818], ["F", "4e", 0.2432, 0.7175, 0.8779], ["F", "4e", 0.4322, 0.1262, 0.3109]], "relaxed_in": "r²SCAN", "starting_structure": "a calculated one from the Alexandria database"}, "ground_state": {"method": "r²SCAN", "program": "dft", "energy_above_hull_meV_per_atom": 40, "magnetic_order": "none"}, "notes_on_the_results": {"notes": ["Without the coupling, neither edge is a threefold level that lies clear of the other bands, so no split-off energy is given."]}, "run_times": {"this_property": ["r²SCAN+SOC single point with band energies (20 atoms, 24 k-points, with a search for the band edges over many further k-points): 17 s on 16 vCPUs (Intel Xeon)."]}}